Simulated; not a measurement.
{"formula": "LiCu3TiS4", "space_group": "P-43m", "property": "relaxed structure and ground state", "method": {"name": "HSEsol", "program": "dft", "in_general": "The crystal is relaxed with density functional theory in a plane-wave PAW code, using HSEsol, a hybrid of PBEsol with a quarter of exact exchange at short range, with spin. DFT starts from a learned potential's guess (PET-MAD or PET-OMat) where that lies near the starting structure, and from the starting structure too where the guess goes far. A few collinear magnetic orders are tried wherever a moment survives, and the relaxation keeps the starting symmetry unless such an order lowers it. All this is at 0 K, for perfectly ordered crystals, without zero-point energy, spin–orbit coupling, a Hubbard U or long-range dispersion forces. Here r²SCAN relaxes each crystal first and searches its magnetic orders. HSEsol then relaxes it again on a coarser k-mesh, and its energy is corrected to the usual mesh by the change that r²SCAN shows between the two. In HSE06, where we tested it, that leaves an error of about 2 meV per atom in an insulator, and up to 20 in a metal. Where both functionals give a crystal no moments and a gap of over 0.15 eV, and r²SCAN shows that the coarser mesh displaces its structure, that is corrected in the same way.", "caveats": ["HSEsol keeps HSE06's screening length, which HSE06's authors chose partly by its agreement with 13 solids' measured band gaps, and this crystal may have been among them."]}, "values": {"volume_Å3_per_atom": 18.0, "density_g_per_cm3": 3.83, "formation_energy_eV_per_atom": -0.998, "band_gap_eV": 2.58, "least_direct_gap_eV": 3.07, "magnetic_order": "none"}, "structure": {"cell": {"a": 5.451}, "sites": [["Li", "1a", 0, 0, 0], ["Cu", "3c", 0, 0.5, 0.5], ["Ti", "1b", 0.5, 0.5, 0.5], ["S", "4e", 0.2617, 0.2617, 0.2617]], "relaxed_in": "HSEsol", "starting_structure": "a calculated one, made by putting other elements into a structure from the Materials Project or the Crystallography Open Database and relaxing it with the learned potential PET-OMat", "before_relaxation": {"space_group": "P-43m", "cell": {"a": 5.496}, "sites": [["Li", "1a", 0, 0, 0], ["Cu", "3c", 0, 0.5, 0.5], ["Ti", "1b", 0.5, 0.5, 0.5], ["S", "4e", 0.2599, 0.2599, 0.2599]]}}, "notes_on_the_results": {"notes": ["Relaxed LiCu₃TiS₄: space group P-43m, 9 atoms in the primitive cell, 18.00 Å³ per atom, 3.83 g/cm³", "Neighbours: Li has 4 S at 2.47 Å [LiS₄ tetrahedron]. Cu has 4 S at 2.33 Å and 2 Ti at 2.73 Å [CuS₄ tetrahedron, angles 104 to 112°]. Ti has 4 S at 2.25 Å and 6 Cu at 2.73 Å [TiS₄ tetrahedron]. S has 1 Ti at 2.25 Å, 3 Cu at 2.33 Å and 1 Li at 2.47 Å. The shortest Li–Cu distance is 3.85 Å and Cu–Cu 3.85 Å.", "Formation energy: −0.998 eV per atom, from bcc Li (space group Im-3m), fcc Cu (space group Fm-3m), ω-Ti (space group P6/mmm, ferrimagnetic in the lowest state that our search found in HSEsol, unlike the real metal; HSEsol puts this form 27 meV per atom lower than hcp Ti) and orthorhombic S₈ (space group Fddd).", "Magnetism: no moments.", "r²SCAN had relaxed the crystal to 18.23 Å³ per atom.", "Band gap (HSEsol): 2.58 eV, indirect, from R to X. The least direct gap is 3.07 eV, at a point near k = (0.5, 0.5, 0.27). On this structure r²SCAN's gap is 1.76 eV, and its least direct gap is 2.18 eV. Here k is in the reciprocal axes of the conventional cell."]}, "run_times": {"this_calculation": ["The learned potential PET-MAD, first guess at the structure, which DFT may not use (9 atoms): 12 s on 4 vCPUs (AMD EPYC).", "r²SCAN single point, 4 runs (9 atoms): from 7 s (256 k-points) to 20 s (54 k-points, spin-polarised) on 4 vCPUs, summing to 46 s.", "r²SCAN relaxation (9 atoms, 54 k-points, 4 steps): 7 s on 4 vCPUs (AMD EPYC).", "HSEsol relaxation (9 atoms, 32 k-points, 4 steps): 77 s on 16 vCPUs (AMD EPYC).", "r²SCAN single point with band energies, 3 runs (9 atoms, 54 k-points): from 9 s (bands at 14 k-points) to 21 s (bands at 36 k-points) on 4 vCPUs, summing to 50 s.", "HSEsol single point with band energies (9 atoms, 54 k-points, bands at 4 k-points): 28 s on 16 vCPUs (AMD EPYC).", "Together these used 36 vCPU-minutes."]}}